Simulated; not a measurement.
{"formula": "DyCo2In", "space_group": "Pmma", "property": "magnetic ground state among collinear orders", "method": {"name": "r²SCAN", "program": "our DFT code", "known_error": "On metals of V to Ni other than oxides and halides in our tests, it told rightly whether a magnet has a net moment or is an antiferromagnet in 82 of 96, made strong magnets' net moments 14% too large on average, and gave moments to 13 of 22 that have no magnetic order. Its competing phases and elements may have used one too. Put on one zero, their energies agreed within 0.13 meV per atom in nine of ten, but about one magnetic run in fifty ended in another state."}, "notes": ["The moments are spins alone, and a site's is that within a sphere whose radius is about 0.4 of its atom's shortest bond.", "A label such as Co1 counts that element's sites, in the structure's order.", "Dy is calculated as trivalent, with its 4f electrons held in the core, so their moment and levels are left out. Its PAW file is pslibrary's, regenerated with an added f projector that was set by agreement with VASP.", "r²SCAN puts the magnetic metals Cr, Fe and Co too low in energy beside many of their compounds, so one that has been made can seem unstable, most of all where that element is among its competing phases.", "r²SCAN can give a metal moments that are too large, or that the real one lacks, and can choose the wrong order."], "caution": "Some of these results are doubtful; see the notes after them.", "values": {"magnetic_order_without_4f_moments": "antiferromagnetic", "kind_of_order_is_decided_in_this_method": false, "net_moment_without_4f_moments_μB_per_formula_unit": 0.0, "site_moments_without_4f_moments_μB": {"Dy": [0.1, -0.1], "Co1": [1.9, -1.9], "Co2": [1.71, -1.71]}, "list_of_orders": [{"order": "the ground state's order (spins opposed in none of the Co1–Co2 pairs at 2.43 Å, none of the Co2–Co2 pairs at 2.76 Å and all at 6.54 Å)", "energy_meV_per_magnetic_atom": -2.7}, {"order": "parallel spins", "energy_meV_per_magnetic_atom": 0}, {"order": "spins opposed in 1/4 of the Co1–Co2 pairs at 2.43 Å, half of the Co2–Co2 pairs at 2.76 Å and half at 6.54 Å", "energy_meV_per_magnetic_atom": 121}, {"order": "spins opposed in all of the Co1–Co2 pairs at 2.43 Å, none of the Co2–Co2 pairs at 2.76 Å and all at 6.54 Å (1.1 to 1.4 μB on Co)", "energy_meV_per_magnetic_atom": 287}]}, "structure": {"cell": {"a": 4.97, "b": 3.989, "c": 7.26}, "sites": [["Dy", "2e", 0.25, 0, 0.2893], ["Co", "2b", 0, 0.5, 0], ["Co", "2e", 0.25, 0, 0.917], ["In", "2f", 0.25, 0.5, 0.6476]], "relaxed_in": "r²SCAN", "starting_structure": "a calculated one from the Materials Project"}, "ground_state": {"method": "r²SCAN", "program": "our DFT code", "energy_above_hull_meV_per_atom": 9}, "notes_on_the_results": {"notes": ["By their coarse meshes of k-points, the list's energies can be several meV off.", "The magnetic order is undecided, since the lowest states are too close to rank with confidence. One of them has a net moment of 3.2 μB per formula unit, and the values are for another. Spins are parallel out to 6.37 Å, and opposed in all of the Co2–Co2 pairs at 6.55 Å and in none of the Co1–Co2 pairs at 6.55 Å.", "This is the lowest state found from 20 collinear starts. The list's distances and energies, per Co, are from rougher runs with fewer k-points, on the structure relaxed from parallel spins. With the two compared states relaxed and with the full k-points, this state lies 2.6 meV per Co below parallel spins. The list leaves out further states, from +142 up."]}}